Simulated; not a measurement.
{"series": "added HF, on Si(100)-(2×1), with one H on each dimer atom", "what_changes": "the coverage", "about": "These values are gathered from the members' own records, and the series may have further members that aren't given here. A pair of members is compared in the methods that have both. The methods disagree on it if two put it in opposite orders, each by more than any stated margin, and it's otherwise too close to tell if one is within that margin. Signs are counted likewise. A percentage is null where the mean size is within the margin. Agreement between methods doesn't show that they're right.", "quantities": [{"quantity": "the mean energy of HF(g) → HF(surface, split or whole), in eV", "methods_and_checks": ["r²SCAN+rVV10, on the lowest structures that a search on learned potentials and DFT's relaxations found. A mean or a change counts from the starting surface. RPBE, rev-vdW-DF2 and HSE06 are single points on the r²SCAN+rVV10 structures and lattice, and of those only rev-vdW-DF2 has dispersion. The cell keeps the untreated lattice, so a modified layer can be strained. Energies have no zero-point, thermal or spin–orbit terms, and none is a barrier. Against measurements, r²SCAN+rVV10 overbound atoms on metals by a mean 12% of their bonds (28% for halogens), where RPBE erred by 5%, and its shifts of levels were off by 38%. Both missed our marks. No binding energy was checked on a semiconductor."], "members": [{"member": "0.8 per nm², or 1/8 for each (1×1) cell of the unreconstructed face", "note": "Back bonds broken in the cell: 1. Added atoms that lie beneath a neighbour: 0. Still whole: 0 of the 1 HF.", "r²SCAN+rVV10": -1.25, "RPBE": -0.74, "rev-vdW-DF2": -1.15, "HSE06": -0.95}, {"member": "1.7 per nm², or 1/4 for each (1×1) cell of the unreconstructed face", "note": "Back bonds broken in the cell: 2. Added atoms that lie beneath a neighbour: 0. Still whole: 0 of the 2 HF.", "r²SCAN+rVV10": -1.45, "RPBE": -0.89, "rev-vdW-DF2": -1.33, "HSE06": -1.14}, {"member": "2.5 per nm², or 3/8 for each (1×1) cell of the unreconstructed face", "note": "Back bonds broken in the cell: 3. Added atoms that lie beneath a neighbour: 0. Atoms other than H, N, O, S and halogens that lie over 1.2 Å from the starting places that they best match: 1 Si (up to 4.6 Å; 1 lifted by over 1.5 Å, and at most 2.0). Still whole: 0 of the 3 HF.", "r²SCAN+rVV10": -1.42, "RPBE": -0.96, "rev-vdW-DF2": -1.29, "HSE06": -1.17}, {"member": "3.4 per nm², or 1/2 for each (1×1) cell of the unreconstructed face", "note": "Back bonds broken in the cell: 4. Added atoms that lie beneath a neighbour: 0. Atoms other than H, N, O, S and halogens that lie over 1.2 Å from the starting places that they best match: 1 Si (up to 4.3 Å; 1 lifted by over 1.5 Å, and at most 2.2). Still whole: 0 of the 4 HF.", "r²SCAN+rVV10": -1.37, "RPBE": -0.9, "rev-vdW-DF2": -1.24, "HSE06": -1.12}, {"member": "5.1 per nm², or 3/4 for each (1×1) cell of the unreconstructed face", "note": "Back bonds broken in the cell: 7. Added atoms that lie beneath a neighbour: 0. Atoms other than H, N, O, S and halogens that lie over 1.2 Å from the starting places that they best match: 3 Si (up to 3.2 Å; 2 lifted by over 1.5 Å, and at most 2.1). Still whole: 0 of the 6 HF. New bonds among the surface's own atoms: 1 Si–Si.", "r²SCAN+rVV10": -1.43, "RPBE": -1.0, "rev-vdW-DF2": -1.3, "HSE06": -1.19}], "agreement": {"margin": 0.03, "all methods": {"on_each_member's_sign": {"agree": 5, "disagree": 0}, "on_each_pair's_order": {"agree": 6, "disagree": 1, "too_close_to_tell": 3}}, "RPBE against r²SCAN+rVV10": {"on_each_member's_sign": {"agree": 5, "disagree": 0}, "on_each_pair's_order": {"agree": 6, "disagree": 0, "too_close_to_tell": 4}, "mean_difference": 0.486, "mean_absolute_difference_as_percent_of_the_mean_size": 35.1, "mean_absolute_difference_in_changes_between_members_as_percent_of_their_mean_size": 67.4}, "rev-vdW-DF2 against r²SCAN+rVV10": {"on_each_member's_sign": {"agree": 5, "disagree": 0}, "on_each_pair's_order": {"agree": 7, "disagree": 0, "too_close_to_tell": 3}, "mean_difference": 0.122, "mean_absolute_difference_as_percent_of_the_mean_size": 8.8, "mean_absolute_difference_in_changes_between_members_as_percent_of_their_mean_size": 15.2}, "HSE06 against r²SCAN+rVV10": {"on_each_member's_sign": {"agree": 5, "disagree": 0}, "on_each_pair's_order": {"agree": 6, "disagree": 0, "too_close_to_tell": 4}, "mean_difference": 0.27, "mean_absolute_difference_as_percent_of_the_mean_size": 19.5, "mean_absolute_difference_in_changes_between_members_as_percent_of_their_mean_size": 41.3}}}, {"quantity": "the rise of the vacuum level over the slab's inside, in eV", "methods_and_checks": ["r²SCAN+rVV10, on the lowest structures that a search on learned potentials and DFT's relaxations found. A mean or a change counts from the starting surface. RPBE, rev-vdW-DF2 and HSE06 are single points on the r²SCAN+rVV10 structures and lattice, and of those only rev-vdW-DF2 has dispersion. The cell keeps the untreated lattice, so a modified layer can be strained. Energies have no zero-point, thermal or spin–orbit terms, and none is a barrier. Against measurements, r²SCAN+rVV10 overbound atoms on metals by a mean 12% of their bonds (28% for halogens), where RPBE erred by 5%, and its shifts of levels were off by 38%. Both missed our marks. No binding energy was checked on a semiconductor. A rebuilt layer's shift of levels depends on the structure that its search ended in, which all the methods share. In 76 such layers a second search moved it by a mean 22% (0.24 eV) in r²SCAN+rVV10, and by up to 2 eV, with a change of sign. It moved 78 plain overlayers' shifts by a mean 4%, and seven of those by 0.05 to 0.5 eV."], "members": [{"member": "0.8 per nm², or 1/8 for each (1×1) cell of the unreconstructed face", "r²SCAN+rVV10": 0.16, "RPBE": 0.14, "rev-vdW-DF2": 0.15, "HSE06": 0.17}, {"member": "1.7 per nm², or 1/4 for each (1×1) cell of the unreconstructed face", "r²SCAN+rVV10": 0.22, "RPBE": 0.2, "rev-vdW-DF2": 0.21, "HSE06": 0.24}, {"member": "2.5 per nm², or 3/8 for each (1×1) cell of the unreconstructed face", "r²SCAN+rVV10": 0.39, "RPBE": 0.37, "rev-vdW-DF2": 0.38, "HSE06": 0.41}, {"member": "3.4 per nm², or 1/2 for each (1×1) cell of the unreconstructed face", "r²SCAN+rVV10": 0.59, "RPBE": 0.56, "rev-vdW-DF2": 0.57, "HSE06": 0.63}, {"member": "5.1 per nm², or 3/4 for each (1×1) cell of the unreconstructed face", "r²SCAN+rVV10": 0.75, "RPBE": 0.71, "rev-vdW-DF2": 0.73, "HSE06": 0.8}], "agreement": {"margin": 0.03, "all methods": {"on_each_member's_sign": {"agree": 5, "disagree": 0}, "on_each_pair's_order": {"agree": 10, "disagree": 0}}, "RPBE against r²SCAN+rVV10": {"on_each_member's_sign": {"agree": 5, "disagree": 0}, "on_each_pair's_order": {"agree": 10, "disagree": 0}, "mean_difference": -0.026, "mean_absolute_difference_as_percent_of_the_mean_size": 6.2, "mean_absolute_difference_in_changes_between_members_as_percent_of_their_mean_size": 3.2}, "rev-vdW-DF2 against r²SCAN+rVV10": {"on_each_member's_sign": {"agree": 5, "disagree": 0}, "on_each_pair's_order": {"agree": 10, "disagree": 0}, "mean_difference": -0.014, "mean_absolute_difference_as_percent_of_the_mean_size": 3.3, "mean_absolute_difference_in_changes_between_members_as_percent_of_their_mean_size": 1.9}, "HSE06 against r²SCAN+rVV10": {"on_each_member's_sign": {"agree": 5, "disagree": 0}, "on_each_pair's_order": {"agree": 10, "disagree": 0}, "mean_difference": 0.028, "mean_absolute_difference_as_percent_of_the_mean_size": 6.6, "mean_absolute_difference_in_changes_between_members_as_percent_of_their_mean_size": 6.5}}}, {"quantity": "the energy to take off SiF₂(g), in eV", "methods_and_checks": ["r²SCAN+rVV10. Each value is one local removal from the lowest structure that a search found, with ligands from within 5 Å. What stays behind was only relaxed, so a value is an upper bound, and can jump by several eV between members with the atom that was within reach and how well its hole heals. All the methods share those structures, so their agreement doesn't make such a jump a trend in etching. None has been checked against a measurement. RPBE, rev-vdW-DF2 and HSE06 are single points on the r²SCAN+rVV10 structures and lattice, and of those only rev-vdW-DF2 has dispersion. The cell keeps the untreated lattice, so a modified layer can be strained. Energies have no zero-point, thermal or spin–orbit terms, and none is a barrier."], "members": [{"member": "1.7 per nm², or 1/4 for each (1×1) cell of the unreconstructed face", "note": "Bonds cut: 2 Si–Si. It had 2 of its 2 ligands already.", "r²SCAN+rVV10": 3.54, "RPBE": 2.35, "rev-vdW-DF2": 2.96, "HSE06": 3.21}, {"member": "2.5 per nm², or 3/8 for each (1×1) cell of the unreconstructed face", "note": "Bonds cut: 1 Si–Si and 1 Si–F. It had 2 of its 2 ligands already.", "r²SCAN+rVV10": 2.2, "RPBE": 1.42, "rev-vdW-DF2": 1.79, "HSE06": 1.85}, {"member": "3.4 per nm², or 1/2 for each (1×1) cell of the unreconstructed face", "note": "Bonds cut: 1 Si–Si and 1 Si–F. It had 2 of its 2 ligands already.", "r²SCAN+rVV10": 2.22, "RPBE": 1.52, "rev-vdW-DF2": 1.83, "HSE06": 1.9}, {"member": "5.1 per nm², or 3/4 for each (1×1) cell of the unreconstructed face", "note": "Bonds cut: 1 Si–Si and 1 Si–F. It had 2 of its 2 ligands already.", "r²SCAN+rVV10": 2.19, "RPBE": 1.47, "rev-vdW-DF2": 1.8, "HSE06": 1.87}], "agreement": {"margin": 0.03, "all methods": {"on_each_member's_sign": {"agree": 4, "disagree": 0}, "on_each_pair's_order": {"agree": 3, "disagree": 0, "too_close_to_tell": 3}}, "RPBE against r²SCAN+rVV10": {"on_each_member's_sign": {"agree": 4, "disagree": 0}, "on_each_pair's_order": {"agree": 3, "disagree": 0, "too_close_to_tell": 3}, "mean_difference": -0.848, "mean_absolute_difference_as_percent_of_the_mean_size": 33.4, "mean_absolute_difference_in_changes_between_members_as_percent_of_their_mean_size": 37.6}, "rev-vdW-DF2 against r²SCAN+rVV10": {"on_each_member's_sign": {"agree": 4, "disagree": 0}, "on_each_pair's_order": {"agree": 3, "disagree": 0, "too_close_to_tell": 3}, "mean_difference": -0.443, "mean_absolute_difference_as_percent_of_the_mean_size": 17.4, "mean_absolute_difference_in_changes_between_members_as_percent_of_their_mean_size": 14.5}, "HSE06 against r²SCAN+rVV10": {"on_each_member's_sign": {"agree": 4, "disagree": 0}, "on_each_pair's_order": {"agree": 3, "disagree": 0, "too_close_to_tell": 3}, "mean_difference": -0.33, "mean_absolute_difference_as_percent_of_the_mean_size": 13.0, "mean_absolute_difference_in_changes_between_members_as_percent_of_their_mean_size": 2.5}}}, {"quantity": "the energy to take off SiF₃(g), in eV", "methods_and_checks": ["r²SCAN+rVV10. Each value is one local removal from the lowest structure that a search found, with ligands from within 5 Å. What stays behind was only relaxed, so a value is an upper bound, and can jump by several eV between members with the atom that was within reach and how well its hole heals. All the methods share those structures, so their agreement doesn't make such a jump a trend in etching. None has been checked against a measurement. RPBE, rev-vdW-DF2 and HSE06 are single points on the r²SCAN+rVV10 structures and lattice, and of those only rev-vdW-DF2 has dispersion. The cell keeps the untreated lattice, so a modified layer can be strained. Energies have no zero-point, thermal or spin–orbit terms, and none is a barrier."], "members": [{"member": "2.5 per nm², or 3/8 for each (1×1) cell of the unreconstructed face", "note": "Bonds cut: 1 Si–Si. It had 3 of its 3 ligands already. With the rest in its lowest known form it would be 2.93 eV in r²SCAN+rVV10.", "r²SCAN+rVV10": 3.27, "RPBE": 2.7, "rev-vdW-DF2": 3.23, "HSE06": 3.09}, {"member": "3.4 per nm², or 1/2 for each (1×1) cell of the unreconstructed face", "note": "Bonds cut: 1 Si–Si. It had 3 of its 3 ligands already.", "r²SCAN+rVV10": 3.12, "RPBE": 2.56, "rev-vdW-DF2": 3.09, "HSE06": 2.97}, {"member": "5.1 per nm², or 3/4 for each (1×1) cell of the unreconstructed face", "note": "Bonds cut: 1 Si–Si. It had 3 of its 3 ligands already.", "r²SCAN+rVV10": 3.24, "RPBE": 2.63, "rev-vdW-DF2": 3.18, "HSE06": 3.04}], "agreement": {"margin": 0.03, "all methods": {"on_each_member's_sign": {"agree": 3, "disagree": 0}, "on_each_pair's_order": {"agree": 2, "disagree": 0, "too_close_to_tell": 1}}, "RPBE against r²SCAN+rVV10": {"on_each_member's_sign": {"agree": 3, "disagree": 0}, "on_each_pair's_order": {"agree": 2, "disagree": 0, "too_close_to_tell": 1}, "mean_difference": -0.58, "mean_absolute_difference_as_percent_of_the_mean_size": 18.1, "mean_absolute_difference_in_changes_between_members_as_percent_of_their_mean_size": 33.3}, "rev-vdW-DF2 against r²SCAN+rVV10": {"on_each_member's_sign": {"agree": 3, "disagree": 0}, "on_each_pair's_order": {"agree": 2, "disagree": 0, "too_close_to_tell": 1}, "mean_difference": -0.0433, "mean_absolute_difference_as_percent_of_the_mean_size": 1.3, "mean_absolute_difference_in_changes_between_members_as_percent_of_their_mean_size": 20.0}, "HSE06 against r²SCAN+rVV10": {"on_each_member's_sign": {"agree": 3, "disagree": 0}, "on_each_pair's_order": {"agree": 2, "disagree": 0, "too_close_to_tell": 1}, "mean_difference": -0.177, "mean_absolute_difference_as_percent_of_the_mean_size": 5.5, "mean_absolute_difference_in_changes_between_members_as_percent_of_their_mean_size": 33.3}}}]}